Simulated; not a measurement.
{"formula": "Ag2Al2GeS6", "space_group": "C2/m", "property": "band gap under pressure", "method": {"name": "r²SCAN, from cells of slightly less and more volume with the shape and atoms relaxed, at 0 K", "program": "dft", "known_error": "In our tests of r²SCAN on nine mostly stiff crystals without moments, the gap's dE/d ln V was on average 1.0 eV from the measured one and its dE/dP 7 meV per GPa, though a soft crystal's error per GPa can be many times that."}, "notes": ["The remaining notes are on the crystal's structure and ground state.", "r²SCAN puts Cu's and Ag's filled d levels too high, so such a compound's gap is typically 0.6 to 1.1 eV too narrow, and can close."], "caution": "Some of these results are doubtful; see the notes after them.", "values": {"gap_slope_with_pressure_meV_per_GPa": null, "gap_slope_with_log_volume_eV": null, "least_direct_gap_slope_with_log_volume_eV": null, "hydrostatic_bulk_modulus_GPa": 12.5}, "structure": {"cell": {"a": 6.09, "b": 10.412, "c": 7.04, "beta": 91.56}, "sites": [["Ag", "4g", 0, 0.1602, 0], ["Al", "4h", 0, 0.3396, 0.5], ["Ge", "2c", 0, 0, 0.5], ["S", "4i", 0.3322, 0, 0.6902], ["S", "8j", 0.1578, 0.1677, 0.3129]], "relaxed_in": "r²SCAN", "starting_structure": "a calculated one from the Alexandria database"}, "ground_state": {"method": "r²SCAN", "program": "dft", "energy_above_hull_meV_per_atom": 98, "band_gap_eV": 1.56, "magnetic_order": "none"}, "notes_on_the_results": {"notes": ["With 2% less and more volume (steps of 0.02 in ln V), and the shape and atoms relaxed, the pressure changes by +0.20 and −0.30 GPa, which is a bulk modulus of 12.5 GPa. Each 1% of volume changes a by 0.04%, b by 0.13% and c by 0.90%, and the angles too.", "The r²SCAN gap changes by −126 meV when squeezed and by +21 meV when stretched. Those make no single slope. The squeezed side alone gives a dE/d ln V of 6.32 eV and the stretched side 1.05, and neither counts as a result.", "The least direct gap changes by −136 meV when squeezed and by +60 meV when stretched. Those make no single slope. The squeezed side alone gives a dE/d ln V of 6.81 eV and the stretched side 3.01, and neither counts as a result.", "Its elastic constants didn't settle whether the structure is mechanically stable, and these results are for it with its symmetry kept."]}, "run_times": {"this_property": ["r²SCAN relaxation in a fixed cell, 9 runs (11 atoms, 180 k-points): from 11 s (3 steps) to 21 s (5 steps) on 16 vCPUs (AMD EPYC), summing to 2.4 min.", "r²SCAN single point with band energies, 3 runs (11 atoms, 48 k-points, bands at 55 k-points): 15 to 16 s each on 4 vCPUs (AMD EPYC), summing to 47 s.", "Together these used 41 vCPU-minutes."]}}